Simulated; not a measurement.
{"formula": "AgVO3", "space_group": "Cm", "property": "point defect", "of": {"defect": "W on V's site", "site": ["V", "2a", 0.4205, 0, 0.6383]}, "method": {"name": "r²SCAN supercell at one k-point, searched from several starting structures in PBEsol, relaxed in VASP, given its energies by single points in our DFT code, corrected for its size, and set against HSE06's band edges", "program": "VASP 6.6.1 for the supercells' structures, with our DFT code for their energies, our DFT code for the band edges and the permittivity, and pydefect 0.10.1 for the correction", "known_error": "Twenty donors' levels were 0.15 eV from measured ones on average, but the seven deeper than 0.1 eV were 0.4 off and the worst 1.4; formation energies were 0.5 eV off for Schottky and Frenkel pairs, nearly all in halides, and a like calculation of neutral oxygen vacancies was 0.8 eV off. All those tests but the oxygen vacancies' had VASP's energies for the supercells, and not our DFT code's. The cells weren't relaxed again in our DFT code, which would usually change the energies only slightly. A capture's relaxation and emission peak are more sensitive to that."}, "notes": ["Only the nearest neighbours are listed, so longer bonds may be left out. In such a compound of V, HSE06's gap may be too wide as well as too narrow, and the levels' depths err with it. The edges' error also passes into the formation energies of charged states, and of those with a shallow or localised carrier.", "Spin–orbit coupling is left out, though it is strong in the 5d shell of W, so any level or spin that involves that shell is less sure.", "The remaining notes are on the crystal's structure and ground state.", "r²SCAN puts Cu's and Ag's filled d levels too high, so such a compound's gap is typically 0.8 to 1.5 eV too narrow, and can close."], "caution": "Some of these results are doubtful; see the notes after them.", "structure": {"cell": {"a": 18.106, "b": 3.553, "c": 8.012, "beta": 104.64}, "sites": [["Ag", "2a", 0, 0, 0], ["Ag", "2a", 0.0988, 0, 0.7311], ["Ag", "2a", 0.2973, 0, 0.9079], ["Ag", "2a", 0.5508, 0, 0.3697], ["V", "2a", 0.2294, 0, 0.4303], ["V", "2a", 0.4205, 0, 0.6383], ["V", "2a", 0.6772, 0, 0.0944], ["V", "2a", 0.8719, 0, 0.3021], ["O", "2a", 0.1428, 0, 0.4645], ["O", "2a", 0.2005, 0, 0.1529], ["O", "2a", 0.2894, 0, 0.6247], ["O", "2a", 0.3601, 0, 0.3651], ["O", "2a", 0.4279, 0, 0.8517], ["O", "2a", 0.5129, 0, 0.6302], ["O", "2a", 0.5852, 0, 0.104], ["O", "2a", 0.6712, 0, 0.8814], ["O", "2a", 0.7389, 0, 0.3607], ["O", "2a", 0.8126, 0, 0.1024], ["O", "2a", 0.8989, 0, 0.575], ["O", "2a", 0.9587, 0, 0.27]], "relaxed_in": "r²SCAN", "starting_structure": "a calculated one from the Materials Project"}, "values": {"host_band_gap_eV": 2.85, "stable_charges": [1, 0], "further_charges_may_be_stable": true, "transition_levels": [{"charges": "+1/0", "above_valence_band_eV": 2.37, "below_conduction_band_eV": 0.48, "kind": "electron localised at the defect"}], "formation_energy_with_fermi_level_at_valence_band_top_eV": {"+1": -1.2, "0": 1.17}, "formation_energy_with_fermi_level_in_mid_gap_eV": 0.22, "growth_for_these_energies": {"chemical_potentials_from_elements_at_0_K_eV": {"W": -6.09, "V": -6.1}, "in_equilibrium_with": ["elemental Ag", "solid AgV₃O₈ from the Materials Project", "solid WO₃ from the Materials Project"]}, "unpaired_electrons": {"+1": 0, "0": 1}, "capture_of_a_carrier": {"charge_before": 0, "captures": "hole", "zero_phonon_line_eV": 2.37, "relaxation_energy_eV": 0.54, "mean_phonon_energy_meV": 72, "huang_rhys_factor": 7.5, "classical_barrier_to_nonradiative_capture_eV": 1.56, "emission_peak_if_radiative_eV": 1.83, "emission_width_at_300_K_eV": 0.49}}, "ground_state": {"method": "r²SCAN", "program": "our DFT code", "energy_above_hull_meV_per_atom": 0, "magnetic_order": "none"}, "notes_on_the_results": {"notes": ["Charges from +1 to −1 were calculated, in a supercell of 80 atoms whose images lie 10.5 Å apart. There, at one mean-value k-point, away from Γ, VASP relaxed twelve defect structures with PBEsol, and then, with r²SCAN, the best at each charge that the defect held. A relaxation stops, often at its first step in the second functional, once it is predicted to gain under 4 meV more in the first or 8 meV in the second, and that gain is counted. One that runs out of steps may have up to 50 meV left. The size correction (after Kumagai and Oba) uses a static permittivity of 11 to 22 by axis. Of three sites it is on the one that is lowest at a charge of +1, by 0.09 and 0.15 eV in PBEsol. Its other charges were started only there, and on another site its levels may differ. Of the four sites that V has, only three were calculated.", "Aligned by the mean electrostatic potential, HSE06's valence-band top lies 0.70 eV below r²SCAN's, and its conduction-band bottom 0.45 eV above r²SCAN's, whose gap is 1.70 eV with the supercell's settings. Unless it is said below, a deep level stays put while those edges move, so its depth changes by that edge's shift.", "The formation energies and levels are from single points in our DFT code with r²SCAN, at the same k-point, on the structures that VASP relaxed: the perfect cell's and the defect's at charges of +1 and 0, and also as the trapped electron distorts it. The elements' energies are our DFT code's too, as the chemical potentials are. The structures, the spins, the orbitals that decide which states count and the relaxation that follows a capture are VASP's. So are r²SCAN's own gap and band edges above, and the energy by which the perfect crystal traps a carrier, which therefore compares only roughly with the energies here.", "At the level (+1/0) the electron is localised on a single V (one with 6 O neighbours). Its energy is taken from the orbital that it fills, in the distorted cell with that orbital empty, since r²SCAN would spread it out, and moves with the conduction-band bottom from r²SCAN to HSE06. It isn't known whether the defect can turn negative, since no starting structure put a second electron into the first one's distortion.", "At a charge of +1, it has 4 O at 1.77 to 1.89 Å, where V had 4 O at 1.68 to 1.86 Å. At a charge of 0 the defect has the localised electron. 70% of its orbital is on one V. The V's 6 bonds to O, of 1.66 to 2.55 Å, change by between −0.06 and +0.12 Å.", "By these energies the crystal can't form from O₂ at 1000 K and 1 bar (−1.10 eV for O), so the growth that needs the least of that gas is taken, whether or not it is the best.", "At a charge of 0 the defect can capture a hole from the valence-band top, which frees 2.37 eV. The atoms then move, by 2.5 amu^½ Å in mass-weighted distance, and give 0.54 eV to phonons, so the emission peaks at 1.83 eV. Of that relaxation, 0.16 eV is the correction for the cell's size, mostly for the ions' polarisation beyond it. The motion and its forces are only those within the cell. By the forces that set off that motion, the phonons' mean energy is 72 meV, and so the Huang–Rhys factor is 7.5. That makes the band 0.46 eV wide at half its height in the cold, and 0.49 eV at 300 K. The two states' parabolas cross 1.6 eV up, which is the classical barrier to capture without light. Any error in HSE06's gap passes into these energies. Stiff modes rule the phonons' mean energy, so the Huang–Rhys factor is a lower bound. This isn't the light of a transition within W's own d or f shells, which wasn't calculated. The hole is taken from its band's edge, though by this method it first traps itself in this crystal, by perhaps 0.25 eV, which would lower the zero-phonon line by as much. In our tests in GaN, this method's emission peaks were 0.15 to 0.9 eV too low.", "Where W has a partly filled d or f shell, its levels are less sure, since r²SCAN misplaces such a shell. At a charge of −1 the extra electrons spread widely from each of the search's usual starting structures that settled in PBEsol, whose conduction band lies too low. A DX centre isn't ruled out.", "With the Fermi level less than 1.20 eV above the valence-band top its energy is below zero, so it would form until it had pushed the Fermi level back."]}, "run_times": {"this_property": ["Our DFT code, r²SCAN single point, 5 runs: from 23 s (80 atoms, 1 k-point, charged cell) to 50 s (80 atoms, 1 k-point, spin-polarised) on 4 vCPUs, summing to 2.8 min.", "Our DFT code, HSE06 single point with band energies (20 atoms, 60 k-points, bands at 4 k-points): 3.6 min on 16 vCPUs (AMD EPYC).", "Our DFT code, r²SCAN single point with band energies, 2 runs (20 atoms, 96 k-points): 27 s (bands at 4 k-points) and 84 s (bands at 14 k-points) on 4 vCPUs.", "Our DFT code, r²SCAN DFPT Γ-point phonons, permittivity and Born charges with their ground state (20 atoms, 80 k-points, further k-points of its own for the field's response): 7 s on one H100 GPU.", "pydefect, finite-size charge corrections, 20 runs: 2 to 5 s each on 4 vCPUs, summing to 57 s.", "Its runs, timed or not, include those on the perfect crystal, and any on an element, but not those behind its hull of competing phases."]}}